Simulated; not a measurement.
{"material": "YGa₂ on InGaP₂(001)", "family": "metallic compounds on III–V and II–VI semiconductors", "design": {"semiconductor": "InGaP2", "face": "(001)", "contact": "YGa2"}, "name": "YGa₂ on InGaP₂(001)", "semiconductor": "InGaP2", "semiconductor_face": "(001)", "contact": "YGa2", "contact_structure": "relaxed from COD 1523117", "contact_space_group": "P6/mmm", "spin": "none, so any magnetic order is left out", "terminating_element": null, "segregated_element": null, "method": "Periodic cells of alternating semiconductor and contact, each with two interfaces and its own orientation of the contact, which takes the strain. The learned potential PET-MAD chose each cell's endings and arrangement. Our DFT code then relaxed all but the semiconductor's middle in r²SCAN (PAW, 480 eV). A barrier joins r²SCAN's Fermi level to the bulk's HSE06 band edges through the electrostatic potential in that middle, with spin–orbit coupling in the valence edge. It and the interface energy are means of the cell's two interfaces. The interface energy is against the bulk semiconductor and the strained contact, whose strain energy is the learned potential's, at the chemical potentials given, which are in the middle of any range that is left free, and against the pure element for any added atoms. That with no reservoir has each cell at the potentials that favour it least, of those that the two crystals allow with the difference between the two mixed elements held as given. A relaxation has settled once its forces are under 0.12 eV/Å and the next step promises under 0.03 eV, or once they are under 0.35 eV/Å and two steps have gained under 0.03 eV.", "check_against_measurements": {"summary": "This method failed its comparison with measurements on such contacts. Against 47 published barriers of cleanly laid contacts on III–V crystals, nearly all pure metals and two on an antimony-covered face, it was 0.30 eV off (root mean square), and 0.19 eV too low on average. The difference between two contacts on one crystal was 0.22 eV off, which is worse than the 0.17 eV of predicting none, though the difference between two semiconductors under one metal did beat that. These compounds, the ordered alloys and interface energies are unchecked. So these values are this method's, and aren't known to be a real contact's.", "properties": {}}, "notes": ["every interface is clean and at 0 K; the search lets the outer 3 to 4 Å of each crystal mix, which for a reactive metal can take up most or all of the contact, as that may be only 11 Å thick", "the search is short and can miss the lowest arrangement, and the barriers have no image lowering or band bending", "the k-mesh is shifted to leave out the zone's centre, so states at a band's very edge aren't sampled; a negative barrier means that the Fermi level lies in the band, and its size is rough", "VASP supplied the band edges' small steps from the k-mesh to the true extrema, and the spin–orbit shift", "the two mixed elements' chemical potentials differ as the energies of formation of InP and GaP do, or as nearly as the contact allows", "InGaP₂ is an ordered crystal, which stands for the alloy with equal parts"], "caution": "Some of these results are doubtful; see the notes after them.", "electron_barrier_eV": 0.74, "hole_barrier_eV": 0.99, "hse06_band_gap_eV": 1.73, "interface_energy_J_per_m2": -0.24, "interface_energy_with_no_reservoir_J_per_m2": 0.44, "values_are": "means over the cells", "cells_without_a_result": 0, "barrier_standard_error_eV": 0.48, "barrier_standard_error_is": "from these cells' scatter", "chemical_potentials_against_the_elements_eV": {"In": -0.35, "Ga": -0.64, "P": -0.35, "Y": -1.07}, "cells": [{"contact_face": "(10-10)", "contact_strains_percent": [-3.3, -4.2], "area_angstrom2": 64.1, "formula": "Ga40In17P36Y18", "electron_barrier_eV": 1.22, "hole_barrier_eV": 0.51, "interface_energy_J_per_m2": -0.35, "rough_electron_barriers_at_the_semiconductors_upper_and_lower_faces_from_the_field_in_its_middle_eV": [0.76, 1.68], "k_mesh": [4, 4, 1], "largest_force_eV_per_angstrom": 0.042, "relaxation_settled": true, "thickest_mixed_layer_angstrom": 2.2, "contact_atoms": 42, "contact_atoms_over_3.6_angstrom_from_the_semiconductors": 24, "structure_from_the_learned_potential": {"lattice_angstrom": [[8.004, 0.0, 0.0], [0.0, 8.004, 0.0], [-2.001, -4.008, 38.296]], "species": ["Ga", "Ga", "Ga", "Ga", "Ga", "Ga", "Ga", "Ga", "Y", "Y", "Y", "Y", "P", "P", "P", "P", "In", "In", "In", "In", "In", "P", "P", "P", "P", "Ga", "Ga", "Ga", "Ga", "P", "P", "P", "P", "In", "In", "In", "In", "P", "P", "P", "P", "Ga", "Ga", "Ga", "Ga", "P", "P", "P", "P", "In", "In", "In", "In", "P", "P", "P", "P", "Ga", "Ga", "Ga", "Ga", "P", "P", "P", "P", "In", "In", "In", "In", "P", "P", "P", "P", "Y", "Y", "Ga", "Ga", "Ga", "Ga", "P", "P", "P", "P", "Y", "Y", "Y", "Y", "Ga", "Ga", "Ga", "Ga", "Ga", "Ga", "Ga", "Ga", "Y", "Y", "Y", "Y", "Ga", "Ga", "Ga", "Ga", "Ga", "Ga", "Ga", "Ga", "Y", "Y", "Y", "Y"], "cartesian_positions_angstrom": [[0.207, 5.978, -16.261], [0.209, 2.028, -16.262], [3.79, 2.026, -16.257], [3.793, 5.972, -16.258], [4.545, 4.0, -15.085], [4.306, 8.003, -15.078], [7.47, 4.002, -15.086], [7.727, 8.006, -15.074], [6.014, 6.106, -13.356], [6.012, 1.901, -13.352], [2.013, 6.035, -13.373], [2.013, 1.974, -13.37], [0.036, 4.006, -12.815], [3.987, 4.007, -12.814], [3.98, 8.006, -12.757], [0.043, 8.007, -12.756], [6.015, 4.003, -10.954], [1.999, 1.976, -10.094], [2.001, 6.024, -10.096], [6.004, 6.567, -9.774], [6.007, 1.44, -9.77], [3.938, 6.037, -8.34], [3.938, 1.976, -8.339], [0.066, 1.976, -8.333], [0.064, 6.038, -8.337], [0.056, 0.004, -6.997], [0.002, 4.008, -7.058], [3.952, 8.009, -7.001], [4.003, 4.006, -7.061], [6.006, 0.0, -5.722], [6.004, 4.002, -5.728], [2.005, 8.004, -5.657], [2.003, 4.002, -5.717], [6.003, 6.003, -4.164], [6.003, 2.001, -4.164], [2.001, 6.003, -4.164], [2.001, 2.001, -4.164], [8.004, 6.003, -2.616], [0.0, 2.001, -2.616], [4.002, 6.003, -2.616], [4.002, 2.001, -2.616], [0.0, 0.0, -1.308], [0.0, 4.002, -1.308], [4.002, 8.004, -1.308], [4.002, 4.002, -1.308], [6.003, 0.0, 0.0], [6.003, 4.002, 0.0], [2.001, 8.004, 0.0], [2.001, 4.002, 0.0], [6.003, 6.003, 1.549], [6.003, 2.001, 1.549], [2.001, 6.003, 1.549], [2.001, 2.001, 1.549], [8.004, 6.003, 3.098], [0.0, 2.001, 3.098], [4.002, 6.003, 3.098], [4.002, 2.001, 3.098], [0.0, 0.0, 4.406], [0.0, 4.002, 4.406], [4.002, 8.004, 4.406], [4.002, 4.002, 4.406], [6.004, -0.006, 5.745], [6.003, 3.995, 5.686], [2.001, 7.997, 5.685], [2.002, 3.996, 5.745], [1.995, 6.058, 7.267], [1.993, 1.934, 7.266], [5.994, 5.936, 7.266], [5.996, 2.055, 7.267], [-0.006, 5.988, 8.909], [3.996, 1.985, 8.91], [7.998, 1.994, 8.912], [3.995, 5.996, 8.914], [5.98, -0.009, 10.164], [1.98, 3.994, 10.163], [0.774, 7.985, 10.304], [4.779, 3.982, 10.306], [7.185, 3.99, 10.348], [3.18, -0.014, 10.35], [5.998, 1.963, 12.316], [2.0, 5.964, 12.317], [2.0, 2.019, 12.318], [5.997, 6.02, 12.318], [0.024, -0.008, 13.246], [4.026, 3.994, 13.248], [7.988, 3.993, 13.267], [3.987, -0.009, 13.269], [6.022, 1.962, 14.628], [2.005, 2.028, 14.629], [2.004, 5.961, 14.629], [6.023, 6.026, 14.628], [5.986, 3.994, 15.852], [2.009, -0.008, 15.845], [2.005, 3.994, 15.924], [5.978, -0.008, 15.914], [-0.0, 1.988, 17.082], [-0.0, 5.996, 17.082], [4.001, 1.993, 17.107], [4.002, 5.991, 17.107], [1.974, -0.008, 18.272], [1.966, 3.994, 18.328], [6.028, -0.008, 18.314], [6.03, 3.994, 18.282], [2.025, 1.984, 19.591], [2.023, 6.005, 19.592], [5.975, 2.003, 19.589], [5.976, 5.984, 19.589], [0.0, 3.993, 20.743], [-0.0, -0.007, 20.672], [4.0, 3.994, 20.71], [4.001, -0.01, 20.649]]}, "structure_relaxed_in_r2scan": {"lattice_angstrom": [[8.004, 0.0, 0.0], [0.0, 8.004, 0.0], [-2.005, -4.012, 38.315]], "species": ["Ga", "Ga", "Ga", "Ga", "Ga", "Ga", "Ga", "Ga", "Y", "Y", "Y", "Y", "P", "P", "P", "P", "In", "In", "In", "In", "In", "P", "P", "P", "P", "Ga", "Ga", "Ga", "Ga", "P", "P", "P", "P", "In", "In", "In", "In", "P", "P", "P", "P", "Ga", "Ga", "Ga", "Ga", "P", "P", "P", "P", "In", "In", "In", "In", "P", "P", "P", "P", "Ga", "Ga", "Ga", "Ga", "P", "P", "P", "P", "In", "In", "In", "In", "P", "P", "P", "P", "Y", "Y", "Ga", "Ga", "Ga", "Ga", "P", "P", "P", "P", "Y", "Y", "Y", "Y", "Ga", "Ga", "Ga", "Ga", "Ga", "Ga", "Ga", "Ga", "Y", "Y", "Y", "Y", "Ga", "Ga", "Ga", "Ga", "Ga", "Ga", "Ga", "Ga", "Y", "Y", "Y", "Y"], "cartesian_positions_angstrom": [[0.224, 5.995, -16.267], [0.221, 2.012, -16.267], [3.781, 2.02, -16.264], [3.78, 5.987, -16.264], [4.486, 4.004, -15.104], [4.274, 8.005, -15.091], [7.526, 4.004, -15.114], [7.744, 8.006, -15.082], [6.008, 6.092, -13.382], [6.008, 1.915, -13.382], [2.007, 6.038, -13.34], [2.007, 1.969, -13.34], [0.021, 4.004, -12.828], [3.992, 4.004, -12.819], [3.98, 8.006, -12.768], [0.032, 8.006, -12.762], [6.011, 4.003, -10.938], [2.004, 1.978, -10.112], [2.004, 6.027, -10.113], [6.006, 6.566, -9.793], [6.006, 1.44, -9.792], [3.937, 6.035, -8.346], [3.937, 1.972, -8.345], [0.071, 1.971, -8.345], [0.071, 6.035, -8.347], [0.06, 0.001, -7.001], [0.006, 4.004, -7.061], [3.946, 8.006, -7.002], [3.999, 4.004, -7.062], [6.004, 0.0, -5.732], [6.004, 4.002, -5.739], [2.003, 8.004, -5.653], [2.002, 4.002, -5.719], [6.003, 6.003, -4.164], [6.003, 2.001, -4.164], [2.001, 6.003, -4.164], [2.001, 2.001, -4.164], [8.004, 6.003, -2.616], [0.0, 2.001, -2.616], [4.002, 6.003, -2.616], [4.002, 2.001, -2.616], [0.0, 0.0, -1.308], [0.0, 4.002, -1.308], [4.002, 8.004, -1.308], [4.002, 4.002, -1.308], [6.003, 0.0, 0.0], [6.003, 4.002, 0.0], [2.001, 8.004, 0.0], [2.001, 4.002, 0.0], [6.003, 6.003, 1.549], [6.003, 2.001, 1.549], [2.001, 6.003, 1.549], [2.001, 2.001, 1.549], [8.004, 6.003, 3.098], [0.0, 2.001, 3.098], [4.002, 6.003, 3.098], [4.002, 2.001, 3.098], [0.0, 0.0, 4.406], [0.0, 4.002, 4.406], [4.002, 8.004, 4.406], [4.002, 4.002, 4.406], [6.003, -0.003, 5.736], [6.003, 3.999, 5.711], [2.001, 8.001, 5.711], [2.001, 3.999, 5.736], [2.0, 6.033, 7.273], [2.0, 1.963, 7.272], [6.0, 5.965, 7.272], [6.001, 2.031, 7.273], [-0.002, 5.995, 8.916], [4.0, 1.993, 8.917], [8.003, 1.993, 8.917], [4.0, 5.995, 8.918], [5.994, -0.008, 10.181], [1.996, 3.994, 10.181], [0.791, 7.994, 10.3], [4.796, 3.991, 10.302], [7.199, 3.993, 10.296], [3.194, -0.01, 10.299], [5.999, 1.956, 12.334], [1.998, 5.956, 12.336], [1.998, 2.031, 12.336], [5.999, 6.031, 12.334], [0.016, -0.008, 13.254], [4.02, 3.994, 13.258], [7.984, 3.994, 13.252], [3.981, -0.008, 13.259], [6.016, 1.963, 14.635], [1.994, 2.022, 14.636], [1.993, 5.964, 14.636], [6.017, 6.023, 14.635], [5.993, 3.993, 15.844], [2.002, -0.009, 15.84], [2.0, 3.993, 15.909], [5.986, -0.009, 15.903], [-0.003, 1.994, 17.115], [-0.003, 5.992, 17.115], [3.999, 1.993, 17.124], [3.999, 5.994, 17.124], [1.982, -0.009, 18.265], [1.976, 3.993, 18.315], [6.026, -0.009, 18.305], [6.024, 3.993, 18.272], [2.033, 1.986, 19.598], [2.033, 6.001, 19.598], [5.961, 2.003, 19.597], [5.96, 5.983, 19.597], [-0.001, 3.994, 20.705], [-0.005, -0.009, 20.704], [3.995, 3.993, 20.741], [4.003, -0.008, 20.65]]}}, {"contact_face": "(10-10)", "contact_strains_percent": [-3.3, -4.2], "area_angstrom2": 80.1, "formula": "Ga50In20P44Y23", "electron_barrier_eV": 0.26, "hole_barrier_eV": 1.47, "interface_energy_J_per_m2": -0.13, "rough_electron_barriers_at_the_semiconductors_upper_and_lower_faces_from_the_field_in_its_middle_eV": [0.36, 0.17], "k_mesh": [4, 4, 1], "largest_force_eV_per_angstrom": 0.056, "relaxation_settled": true, "thickest_mixed_layer_angstrom": 2.4, "contact_atoms": 53, "contact_atoms_over_3.6_angstrom_from_the_semiconductors": 30, "structure_from_the_learned_potential": {"lattice_angstrom": [[4.002, 8.004, 0.0], [-8.004, 4.002, 0.0], [-2.727, 1.597, 37.604]], "species": ["Ga", "Ga", "Ga", "Ga", "Ga", "Ga", "Ga", "Ga", "Ga", "Ga", "Y", "Y", "Y", "Y", "Y", "P", "P", "P", "P", "P", "In", "In", "In", "In", "In", "Y", "P", "P", "P", "P", "P", "Ga", "Ga", "Ga", "Ga", "Ga", "P", "P", "P", "P", "P", "In", "In", "In", "In", "In", "P", "P", "P", "P", "P", "Ga", "Ga", "Ga", "Ga", "Ga", "P", "P", "P", "P", "P", "In", "In", "In", "In", "In", "P", "P", "P", "P", "P", "Ga", "Ga", "Ga", "Ga", "Ga", "P", "P", "P", "P", "P", "In", "In", "In", "In", "In", "P", "P", "P", "P", "P", "Ga", "Ga", "Ga", "Ga", "Y", "Ga", "Y", "P", "P", "P", "P", "Y", "Y", "Y", "Y", "Y", "Ga", "Ga", "Ga", "Ga", "Ga", "Ga", "Ga", "Ga", "Ga", "Ga", "Y", "Y", "Y", "Y", "Y", "Ga", "Ga", "Ga", "Ga", "Ga", "Ga", "Ga", "Ga", "Ga", "Ga", "Y", "Y", "Y", "Y", "Y"], "cartesian_positions_angstrom": [[-2.556, 2.516, -15.615], [-4.968, 5.742, -15.616], [-1.759, 8.107, -15.585], [-4.114, 11.343, -15.52], [0.629, 4.897, -15.486], [-4.176, 3.825, -14.46], [1.353, 2.891, -14.38], [-1.737, 0.66, -14.375], [-1.033, 6.201, -14.318], [-3.308, 9.425, -14.322], [-0.349, 9.174, -13.062], [-3.674, 6.73, -13.041], [2.01, 5.962, -12.999], [-1.213, 3.509, -13.002], [-6.776, 4.325, -12.957], [-3.96, 3.969, -12.176], [1.609, 3.271, -12.043], [2.502, 8.71, -12.016], [-0.792, 6.524, -11.972], [-3.074, 9.466, -11.957], [-1.901, 4.914, -10.122], [-6.084, 3.075, -10.038], [2.008, 5.962, -10.003], [-6.102, 5.894, -9.852], [-1.896, 2.094, -9.839], [-1.993, 7.99, -9.622], [-3.903, 6.067, -8.542], [-0.084, 9.947, -8.526], [-0.077, 6.054, -8.392], [-3.929, 9.959, -8.376], [0.008, 2.002, -8.206], [-3.991, 4.013, -7.1], [-4.024, 8.032, -6.985], [0.052, -0.058, -6.992], [-0.043, 4.072, -7.002], [0.021, 7.976, -6.985], [-5.946, 3.999, -5.742], [1.982, 4.005, -5.736], [2.022, 8.001, -5.737], [-2.041, 4.006, -5.74], [-2.0, 8.003, -5.719], [-2.001, 10.005, -4.164], [-6.003, 6.003, -4.164], [2.001, 6.003, -4.164], [-2.001, 2.001, -4.164], [-2.001, 6.003, -4.164], [0.0, 10.005, -2.616], [-4.002, 6.003, -2.616], [-4.002, 10.005, -2.616], [0.0, 2.001, -2.616], [0.0, 6.003, -2.616], [-4.002, 4.002, -1.308], [-4.002, 8.004, -1.308], [0.0, 0.0, -1.308], [0.0, 4.002, -1.308], [0.0, 8.004, -1.308], [-6.003, 4.002, 0.0], [2.001, 4.002, 0.0], [2.001, 8.004, 0.0], [-2.001, 4.002, 0.0], [-2.001, 8.004, 0.0], [-2.001, 10.005, 1.549], [-6.003, 6.003, 1.549], [2.001, 6.003, 1.549], [-2.001, 2.001, 1.549], [-2.001, 6.003, 1.549], [0.0, 10.005, 3.098], [-4.002, 6.003, 3.098], [-4.002, 10.005, 3.098], [0.0, 2.001, 3.098], [0.0, 6.003, 3.098], [-4.002, 4.002, 4.406], [-4.002, 8.004, 4.406], [0.0, 0.0, 4.406], [0.0, 4.002, 4.406], [0.0, 8.004, 4.406], [-6.007, 3.925, 5.741], [2.008, 4.024, 5.725], [1.999, 7.984, 5.725], [-1.996, 4.01, 5.667], [-2.007, 8.047, 5.759], [-6.014, 5.978, 7.172], [-2.1, 2.03, 7.192], [-2.004, 5.984, 7.2], [2.039, 6.012, 7.314], [-2.067, 9.99, 7.423], [-0.068, 2.134, 8.716], [-3.949, 5.762, 8.844], [0.036, 9.972, 8.901], [-0.07, 6.144, 8.935], [-4.078, 9.987, 9.013], [0.695, 4.157, 9.937], [0.932, 8.113, 10.087], [-3.234, 3.783, 10.244], [3.399, 7.991, 10.342], [-6.163, 5.624, 10.533], [-4.702, 8.19, 10.555], [-2.125, 6.497, 10.968], [-0.176, 8.086, 12.162], [0.2, 3.202, 12.377], [-5.318, 3.958, 12.479], [-4.676, 9.768, 12.585], [-2.553, 3.552, 13.279], [-0.079, 0.41, 13.368], [-5.068, 6.954, 13.525], [0.677, 5.867, 13.569], [-1.99, 9.406, 13.601], [-2.307, 6.338, 14.229], [1.111, 8.865, 14.266], [0.2, 3.229, 14.786], [-5.131, 4.186, 14.79], [-4.619, 9.643, 14.905], [-1.167, 4.87, 15.858], [-4.237, 2.234, 15.854], [-3.389, 7.841, 15.905], [1.988, 7.264, 15.913], [-6.713, 5.51, 15.963], [-3.017, 10.792, 17.144], [-1.418, 2.022, 17.172], [-3.82, 5.194, 17.215], [1.775, 4.418, 17.134], [-0.644, 7.604, 17.141], [2.25, 7.298, 18.345], [-4.123, 2.439, 18.311], [-6.516, 5.686, 18.371], [-0.953, 4.895, 18.324], [-3.325, 8.059, 18.351], [-4.771, 9.507, 19.591], [0.842, 8.71, 19.658], [-5.565, 3.866, 19.585], [0.034, 3.125, 19.586], [-2.343, 6.32, 19.67], [-1.849, 9.171, 20.821], [-0.249, 0.377, 20.761], [-2.662, 3.581, 20.74], [-5.055, 6.792, 20.792], [0.545, 6.003, 20.82]]}, "structure_relaxed_in_r2scan": {"lattice_angstrom": [[4.002, 8.004, 0.0], [-8.004, 4.002, 0.0], [-2.588, 1.746, 37.466]], "species": ["Ga", "Ga", "Ga", "Ga", "Ga", "Ga", "Ga", "Ga", "Ga", "Ga", "Y", "Y", "Y", "Y", "Y", "P", "P", "P", "P", "P", "In", "In", "In", "In", "In", "Y", "P", "P", "P", "P", "P", "Ga", "Ga", "Ga", "Ga", "Ga", "P", "P", "P", "P", "P", "In", "In", "In", "In", "In", "P", "P", "P", "P", "P", "Ga", "Ga", "Ga", "Ga", "Ga", "P", "P", "P", "P", "P", "In", "In", "In", "In", "In", "P", "P", "P", "P", "P", "Ga", "Ga", "Ga", "Ga", "Ga", "P", "P", "P", "P", "P", "In", "In", "In", "In", "In", "P", "P", "P", "P", "P", "Ga", "Ga", "Ga", "Ga", "Y", "Ga", "Y", "P", "P", "P", "P", "Y", "Y", "Y", "Y", "Y", "Ga", "Ga", "Ga", "Ga", "Ga", "Ga", "Ga", "Ga", "Ga", "Ga", "Y", "Y", "Y", "Y", "Y", "Ga", "Ga", "Ga", "Ga", "Ga", "Ga", "Ga", "Ga", "Ga", "Ga", "Y", "Y", "Y", "Y", "Y"], "cartesian_positions_angstrom": [[-2.774, 2.303, -15.549], [-5.182, 5.512, -15.551], [-1.972, 7.925, -15.533], [-4.369, 11.116, -15.468], [0.423, 4.718, -15.482], [-3.908, 3.964, -14.352], [1.643, 3.096, -14.304], [-1.465, 0.822, -14.289], [-0.755, 6.362, -14.246], [-3.071, 9.562, -14.236], [-0.294, 9.152, -13.036], [-3.585, 6.732, -13.036], [2.071, 5.944, -12.97], [-1.13, 3.533, -12.978], [-6.74, 4.354, -12.968], [-3.963, 3.932, -12.066], [1.622, 3.253, -11.963], [2.514, 8.637, -11.944], [-0.75, 6.488, -11.924], [-3.109, 9.407, -11.899], [-2.036, 4.898, -10.17], [-6.067, 3.044, -10.061], [2.005, 5.97, -9.98], [-6.067, 5.845, -9.836], [-1.912, 2.114, -9.86], [-1.979, 7.939, -9.644], [-3.905, 6.049, -8.472], [-0.093, 9.947, -8.498], [-0.095, 6.037, -8.38], [-3.919, 9.96, -8.349], [0.004, 1.991, -8.211], [-4.0, 3.998, -7.102], [-4.016, 8.01, -6.983], [0.041, -0.059, -6.998], [-0.043, 4.058, -7.017], [0.017, 7.971, -7.0], [-5.959, 4.0, -5.724], [1.976, 4.007, -5.72], [2.018, 8.004, -5.719], [-2.041, 4.0, -5.729], [-1.996, 8.005, -5.7], [-2.001, 10.005, -4.164], [-6.003, 6.003, -4.164], [2.001, 6.003, -4.164], [-2.001, 2.001, -4.164], [-2.001, 6.003, -4.164], [0.0, 10.005, -2.616], [-4.002, 6.003, -2.616], [-4.002, 10.005, -2.616], [0.0, 2.001, -2.616], [0.0, 6.003, -2.616], [-4.002, 4.002, -1.308], [-4.002, 8.004, -1.308], [0.0, 0.0, -1.308], [0.0, 4.002, -1.308], [0.0, 8.004, -1.308], [-6.003, 4.002, 0.0], [2.001, 4.002, 0.0], [2.001, 8.004, 0.0], [-2.001, 4.002, 0.0], [-2.001, 8.004, 0.0], [-2.001, 10.005, 1.549], [-6.003, 6.003, 1.549], [2.001, 6.003, 1.549], [-2.001, 2.001, 1.549], [-2.001, 6.003, 1.549], [0.0, 10.005, 3.098], [-4.002, 6.003, 3.098], [-4.002, 10.005, 3.098], [0.0, 2.001, 3.098], [0.0, 6.003, 3.098], [-4.002, 4.002, 4.406], [-4.002, 8.004, 4.406], [0.0, 0.0, 4.406], [0.0, 4.002, 4.406], [0.0, 8.004, 4.406], [-6.007, 3.929, 5.723], [2.011, 4.029, 5.711], [1.997, 7.999, 5.72], [-1.995, 4.02, 5.662], [-2.01, 8.052, 5.75], [-5.984, 5.978, 7.175], [-2.082, 2.046, 7.207], [-1.98, 5.998, 7.218], [2.051, 6.014, 7.317], [-2.057, 10.002, 7.432], [-0.038, 2.153, 8.691], [-3.941, 5.758, 8.82], [0.043, 9.994, 8.892], [-0.046, 6.176, 8.917], [-4.07, 10.057, 9.011], [0.715, 4.214, 9.925], [0.945, 8.133, 10.071], [-3.273, 3.795, 10.256], [3.418, 8.069, 10.316], [-6.131, 5.706, 10.51], [-4.703, 8.321, 10.612], [-2.198, 6.478, 10.974], [-0.209, 8.011, 12.098], [0.274, 3.281, 12.366], [-5.21, 4.069, 12.432], [-4.6, 9.858, 12.538], [-2.504, 3.645, 13.335], [-0.001, 0.47, 13.335], [-4.993, 6.99, 13.532], [0.758, 5.91, 13.523], [-1.908, 9.482, 13.526], [-2.242, 6.409, 14.238], [1.184, 8.93, 14.188], [0.233, 3.271, 14.755], [-5.198, 4.146, 14.755], [-4.552, 9.698, 14.852], [-1.021, 4.98, 15.827], [-4.1, 2.311, 15.809], [-3.261, 7.968, 15.858], [2.102, 7.351, 15.86], [-6.555, 5.669, 15.931], [-2.934, 10.861, 17.081], [-1.351, 2.095, 17.159], [-3.74, 5.257, 17.128], [1.846, 4.496, 17.117], [-0.548, 7.669, 17.128], [2.26, 7.298, 18.277], [-4.135, 2.456, 18.255], [-6.564, 5.659, 18.309], [-0.966, 4.883, 18.264], [-3.348, 8.062, 18.272], [-4.547, 9.679, 19.535], [1.049, 8.872, 19.598], [-5.338, 4.054, 19.535], [0.287, 3.316, 19.539], [-2.148, 6.478, 19.584], [-1.746, 9.271, 20.773], [-0.141, 0.473, 20.728], [-2.544, 3.678, 20.718], [-4.946, 6.882, 20.739], [0.666, 6.08, 20.778]]}}], "notes_on_the_results": {"notes": ["at hole barriers under 0.21 eV the Fermi level is inside r²SCAN's own valence band, whose holes may hold the barrier up", "in all of its cells the two crystals have mixed, so the interface isn't abrupt: the barrier there is that of the mixed layer found, and not of the contact's own crystal and face, and the interface energy includes the heat of that reaction, as far as this thin cell and short search let it go", "the search could add or remove atoms at the chemical potentials given, as if from a reservoir, and the interface energy includes what that gained; had the two crystals been their only source, with pure elements left over or the alloy's proportions shifted, the same cells would give 0.44 J/m², or less if those elements reacted in turn", "along (001) this ordered alloy is a stack of pure planes, and the search tried only three of each face's four endings, so which parent compound's layer meets the contact, and a surplus of up to a plane, may come from that limit or from only a slight preference"]}, "run_times": ["structure search with the learned potential PET-MAD, 2 runs (111 to 137 atoms): 546 to 686 s each on 16 vCPUs (AMD EPYC).", "r²SCAN relaxation in our DFT code, 2 runs (111 to 137 atoms): 89 to 267 s each on 16 vCPUs (AMD EPYC).", "r²SCAN single point in our DFT code (111 atoms): 344 s on 16 vCPUs (AMD EPYC).", "r²SCAN single point in our DFT code (137 atoms): 141 s on 16 vCPUs (AMD EPYC)."]}